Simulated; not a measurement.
{"formula": "ScFeGe", "space_group": "P-62m", "property": "altermagnetism and spin splitting", "method": {"name": "r²SCAN", "program": "dft", "known_error": "Its classing of a given order agreed with a second analysis for all 137 antiferromagnets in our tests, so it is as sure as the calculated order and structure."}, "notes": ["These values belong to the calculated collinear order, which may well not be the real one, and another order would have others.", "In the calculated order, spins are parallel out to 2.50 Å, and opposed in all of the Fe–Fe pairs at 4.01 Å and in 2/3 at 4.52 Å. The real crystal's pattern can be another.", "The remaining notes are on the crystal's structure and ground state.", "r²SCAN puts the magnetic metals Cr, Fe and Co too low in energy beside many of their compounds, so one that has been made can seem unstable, most of all where that element is among its competing phases.", "r²SCAN can give a metal moments that are too large, or that the real one lacks, and can choose the wrong order."], "caution": "The crystal's structure or ground state is in some doubt; see the notes after the results.", "structure": {"cell": {"a": 6.511, "c": 4.009}, "sites": [["Sc", "3f", 0.4221, 0, 0], ["Fe", "3g", 0.7786, 0, 0.5], ["Ge", "1a", 0, 0, 0], ["Ge", "2d", "1/3", "2/3", 0.5]], "relaxed_in": "r²SCAN", "starting_structure": "a calculated one from the Materials Project"}, "values": {"is_altermagnet": false, "largest_spin_moment_within_a_sphere_μB": 2.79}, "measured": ["Measured: ordered moment 0.53 μB (hexagonal Fe2P-type, single crystal, for Fe, 4 K, single-crystal neutron diffraction).", "Measured: ordered moment 0.53 μB (for Fe, at 4 K, by neutron diffraction, on a single crystal)."], "ground_state": {"method": "r²SCAN", "program": "dft", "energy_above_hull_meV_per_atom": 23, "magnetic_order": "antiferromagnetic"}, "notes_on_the_results": {"notes": ["It isn't an altermagnet, since a translation takes one spin's atoms to the other's, which makes the two spins' bands the same at every k-point. None of the orders that were searched is one.", "The remaining notes are on the crystal's structure and ground state.", "Learned potentials relaxed some other structures of this formula and put them higher, and DFT didn't calculate them, so one may still be lower.", "In its magnetic order, a distortion shifts atoms by up to 0.01 Å, which is averaged out in the structure that is given."]}}